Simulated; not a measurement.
{"formula": "AgCu2TeSe", "space_group": "P2_1/m", "property": "Bader charges", "method": {"name": "r²SCAN, with Bader's analysis of the density", "program": "our DFT code", "known_error": "In our tests on over 100 crystals, our DFT code's and VASP's mean charges of an element differed by 0.01 e in the median, and by about 0.3 e at most, in perchlorates, where our DFT code's match a calculation with all the electrons."}, "notes": ["Sites are numbered by element in the order of the structure's list, and are given only where an element's atoms differ by 0.05 e or more.", "A Bader charge is not an oxidation state: in a salt it's usually smaller, and in an alloy it also counts how the atoms share the space.", "Our own script averages the atoms' charges, and gives any maximum of the density on a bond between two like atoms of a non-metal or metalloid to those atoms.", "Electrons between the atoms, as in an electride, count as an atom's unless the density has a maximum there.", "The values leave out spin–orbit coupling."], "structure": {"cell": {"a": 6.617, "b": 4.021, "c": 7.862, "beta": 90.34}, "sites": [["Ag", "2e", 0.1983, 0.25, 0.1285], ["Cu", "2e", 0.4858, 0.25, 0.3835], ["Cu", "2e", 0.5065, 0.25, 0.8735], ["Te", "2e", 0.7623, 0.25, 0.1465], ["Se", "2e", 0.7321, 0.25, 0.6163]], "relaxed_in": "r²SCAN", "starting_structure": "a calculated one from the Alexandria database"}, "values": {"mean_charges_e": {"Ag": 0.23, "Cu": 0.33, "Te": -0.29, "Se": -0.59}, "charges_of_unlike_sites_e": {"Cu1": 0.37, "Cu2": 0.28}, "mean_basin_volumes_Å3": {"Ag": 18.8, "Cu": 12.7, "Te": 31.2, "Se": 29.2}}, "ground_state": {"method": "r²SCAN", "program": "our DFT code", "energy_above_hull_meV_per_atom": 44, "magnetic_order": "none"}, "run_times": {"this_property": ["Our DFT code, r²SCAN single point with Bader charges (10 atoms, 420 k-points): 19 s on 16 vCPUs (AMD EPYC)."]}}